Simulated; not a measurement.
{"formula": "Hf4Nb2C3P3", "space_group": "C2/c", "property": "Bader charges", "method": {"name": "r²SCAN, with Bader's analysis of the density", "program": "our DFT code", "known_error": "In our tests on over 100 crystals, our DFT code's and VASP's mean charges of an element differed by 0.01 e in the median, and by about 0.3 e at most, in perchlorates, where our DFT code's match a calculation with all the electrons."}, "notes": ["A Bader charge is not an oxidation state: in a salt it's usually smaller, and in an alloy it also counts how the atoms share the space.", "Our own script averages the atoms' charges, and gives any maximum of the density on a bond between two like atoms of a non-metal or metalloid to those atoms.", "Electrons between the atoms, as in an electride, count as an atom's unless the density has a maximum there.", "The values leave out spin–orbit coupling."], "structure": {"cell": {"a": 10.097, "b": 5.838, "c": 12.335, "beta": 105.82}, "sites": [["Hf", "8f", 0.1183, 0.0822, 0.1048], ["Hf", "8f", 0.2145, 0.0838, 0.3952], ["Nb", "8f", 0.0506, 0.4164, 0.901], ["C", "4c", 0.25, 0.25, 0], ["C", "8f", 0.0837, 0.2491, 0.5], ["P", "4e", 0, 0.9063, 0.25], ["P", "8f", 0.1616, 0.4216, 0.25]], "relaxed_in": "r²SCAN", "starting_structure": "a calculated one from the Open Quantum Materials Database"}, "values": {"mean_charges_e": {"Hf": 1.89, "Nb": 1.56, "C": -2.07, "P": -1.49}, "mean_basin_volumes_Å3": {"Hf": 11.9, "Nb": 12.7, "C": 13.7, "P": 20.3}}, "ground_state": {"method": "r²SCAN", "program": "our DFT code", "energy_above_hull_meV_per_atom": 16, "magnetic_order": "none"}, "run_times": {"this_property": ["Our DFT code, r²SCAN single point with Bader charges (24 atoms, 288 k-points): 90 s on 16 vCPUs (Intel Xeon)."]}}